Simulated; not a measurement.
{"formula": "Ta4SnC2As", "space_group": "P-6m2", "property": "Mössbauer parameters", "of": {"nucleus": "119Sn"}, "method": {"name": "r²SCAN", "program": "dft", "known_error": "In our tests its isomer shifts missed 27 measured ones by 0.12 mm/s on average, and its splittings were typically a quarter off, and too large for tin(II)."}, "notes": ["The parameters are for atoms at rest. Velocities are for the γ ray of 23.87 keV. The splitting has the sign of eQVzz, for the excited level's tabulated quadrupole moment Q of −132 mb (Stone, IAEA, INDC(NDS)-0833, 2021).", "The isomer shift is against CaSnO₃ or SnO₂, from the density at the nucleus by a straight line that is fitted to the measured shifts of 27 sites. How well it ranks similar crystals hasn't been tested.", "Spin–orbit coupling is left out, which can move the gradients at and beside Ta and Sn. In our tests it moved some heavy elements' by next to nothing, and Bi's in Bi₂Se₃ by over half.", "The remaining notes are on the crystal's structure and ground state.", "r²SCAN puts grey tin, the reference for Sn, about 0.1 eV per atom too far below white tin, the metal (against the real difference in Mehl et al., arXiv:2010.07168). So a metal's formation energy can be about 0.1 eV too high for each Sn atom, as our fit to measured intermetallics also finds, with a wide scatter. That changes its energy above the hull only where elemental Sn is a competing phase."], "structure": {"cell": {"a": 3.303, "c": 12.673}, "sites": [["Ta", "2g", 0, 0, 0.355], ["Ta", "2h", "1/3", "2/3", 0.1792], ["Sn", "1a", 0, 0, 0], ["C", "2i", "2/3", "1/3", 0.2646], ["As", "1d", "1/3", "2/3", 0.5]], "relaxed_in": "r²SCAN", "starting_structure": "a calculated one from the Open Quantum Materials Database"}, "values": {"sites": {"Sn": {"isomer_shift_mm_per_s": 1.9, "quadrupole_splitting_mm_per_s": 1.9, "Vzz_1e21_V_per_m2": -22.9, "asymmetry": 0, "Vzz_axis": "along c"}}}, "ground_state": {"method": "r²SCAN", "program": "dft", "energy_above_hull_meV_per_atom": 80, "magnetic_order": "none"}, "notes_on_the_results": {"notes": ["By Löwdin's projections, Sn's valence shell holds 1.39 s and 2.87 p electrons, of which the p orbital along the axis of Vzz holds 1.17 electrons, and the two across it 0.85 each on average. These counts move charge from anions to cations, so they compare only between sites with like neighbours, and to about 0.03 electron. In our tests such counts followed large changes of a gradient, but not always those of about 10%. In a few test crystals an s electron was worth about +3.6 mm/s of shift, and a p electron −0.4."]}, "run_times": {"this_property": ["r²SCAN single point with electric field gradients (8 atoms, 4,375 k-points): 18 s on 16 vCPUs (AMD EPYC).", "r²SCAN single point with electric field gradients (8 atoms, 1,805 k-points): 32 s on 4 vCPUs (AMD EPYC).", "r²SCAN single point (8 atoms, 900 k-points): 28 s on 4 vCPUs (AMD EPYC).", "Together these used 8.8 vCPU-minutes."]}}